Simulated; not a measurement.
{"formula": "Ta2Cr3Si", "space_group": "P6_3/mmc", "property": "Bader charges", "method": {"name": "r²SCAN, with Bader's analysis of the density", "program": "our DFT code", "known_error": "In our tests on over 100 crystals, our DFT code's and VASP's mean charges of an element differed by 0.01 e in the median, and by about 0.3 e at most, in perchlorates, where our DFT code's match a calculation with all the electrons."}, "notes": ["A Bader charge is not an oxidation state: in a salt it's usually smaller, and in an alloy it also counts how the atoms share the space.", "Our own script averages the atoms' charges, and gives any maximum of the density on a bond between two like atoms of a non-metal or metalloid to those atoms.", "Electrons between the atoms, as in an electride, count as an atom's unless the density has a maximum there.", "The values leave out spin–orbit coupling.", "The remaining notes are on the crystal's structure and ground state.", "r²SCAN puts the magnetic metals Cr, Fe and Co too low in energy beside many of their compounds, so one that has been made can seem unstable, most of all where that element is among its competing phases."], "values": {"mean_charges_e": {"Ta": 0.77, "Cr": -0.14, "Si": -1.13}, "mean_basin_volumes_Å3": {"Ta": 14.9, "Cr": 12.0, "Si": 15.6}}, "structure": {"cell": {"a": 4.83, "c": 8.062}, "sites": [["Ta", "4f", "1/3", "2/3", 0.0649], ["Cr", "6h", 0.828, 0.656, 0.25], ["Si", "2a", 0, 0, 0]], "relaxed_in": "r²SCAN", "starting_structure": "a calculated one from the Materials Project"}, "ground_state": {"method": "r²SCAN", "program": "our DFT code", "energy_above_hull_meV_per_atom": 22, "magnetic_order": "none"}, "run_times": {"this_property": ["Our DFT code, r²SCAN single point with Bader charges (12 atoms, 600 k-points): 50 s on 4 vCPUs (Intel Xeon)."]}}